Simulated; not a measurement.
{"formula": "Tl2CdMnF6", "space_group": "Fm-3m", "property": "magnetocrystalline anisotropy and orbital moments", "method": {"name": "r²SCAN with spin–orbit coupling, in the projected form, by second variation", "program": "dft", "known_error": "On insulators with first-row d³ or high-spin d⁵ ions in our tests, it missed the measured anisotropy by up to 0.35 meV per magnetic atom. On eight of those in the DFT code, second variation missed by up to 0.13 meV, which was half of that crystal's measured value, and gave the wrong sign for one with a tiny anisotropy. r²SCAN has no unique form for spins that can tilt. On 60 random magnets with small cells, in the DFT code but with older PAW data and coarser k-meshes, the spin–orbit part in its multicollinear form, which we trust less, differed from the projected form's by a median of 21%, and had the other sign for 6. In the projected form, second variation came within 10% of self-consistent runs for 56 of the 58 of those that had both."}, "notes": ["The anisotropy is for 0 K, and includes the dipolar energy.", "The remaining notes are on the crystal's structure and ground state.", "In our tests on five chlorides and bromides, the gap in r²SCAN with a U was up to 1.5 eV too narrow. We have tested no fluoride, whose gap may be several eV too narrow.", "With spin–orbit coupling a gap in r²SCAN+U is usually too narrow, so it needn't be nearer the real one than the gap without.", "r²SCAN+U can choose the wrong magnetic order, or give one to a crystal that really has none."], "caution": "Some of these results are doubtful; see the notes after them.", "structure": {"cell": {"a": 8.646}, "sites": [["Tl", "8c", 0.25, 0.25, 0.25], ["Cd", "4a", 0, 0, 0], ["Mn", "4b", 0.5, 0.5, 0.5], ["F", "24e", 0.2567, 0, 0]], "relaxed_in": "r²SCAN+U (U = 1.7 eV on Mn)", "starting_structure": "a calculated one from the Alexandria database"}, "values": {"anisotropy_constant_MJ_per_m3": -0.036, "anisotropy_energy_meV_per_magnetic_atom": -0.036, "easy_plane_at_right_angles_to": "c", "direction_is_clear_of_the_known_error": false}, "ground_state": {"method": "r²SCAN+U", "program": "dft", "energy_above_hull_meV_per_atom": 0, "magnetic_order": "antiferromagnetic"}, "notes_on_the_results": {"notes": ["In the calculated order, spins are opposed in 2/3 of the Mn–Mn pairs at 6.11 Å and in none at 8.65 Å. The real crystal's pattern can be another.", "Spin–orbit coupling is added to the collinear state by second variation. In r²SCAN the spin moments within atomic spheres are Mn ±4.21, F ±0.03 μB. This calculation leaves out the U, so its moments and gap differ from the ground state's. Without spin–orbit coupling, and on a rough k-mesh, the gap is about 1.8 eV.", "The spins come out lying in the plane at right angles to c. Along c they cost 0.0360 meV per magnetic atom more, so K = −0.0357 MJ/m³. K is less than semilocal functionals usually miss by in an insulator, so which direction is easier isn't settled. The order has less symmetry than the crystal, and this is for the domain whose spins are reversed by the shortest step along [011] and kept by that along [110].", "In meV per magnetic atom, the energy along a less that along c is made of −0.0085 from spin–orbit coupling in second variation and −0.0275 from the dipolar fields between the atoms (without a sample's shape). Half the change in each element's spin–orbit energy is Tl −0.0024, Cd −0.0024, Mn −0.0042, F +0.0001. That splits what two elements cause together equally between them, and would add up to the first part if second order were exact.", "Orbital moments projected on orthogonalised (Löwdin) atomic orbitals are all under 0.002 μB.", "The dipolar part is summed over the spin density of the run without spin–orbit coupling. It leaves out each atom's field on itself, taking an atom to be all the points that lie nearest to it. With touching spheres as the atoms, it would be −0.0276 meV per magnetic atom, in place of −0.0275.", "In its projected form, r²SCAN sees the spin density only along the direction that is being tested, so a tilt of the spins away from that direction has no exchange field.", "The finest k-mesh has 256 points, with a smearing of 0.05 eV. The directions are compared by their free energies at that smearing. The PAW data and the cutoff, of 627 eV, are the defaults of the DFT code."]}, "run_times": {"this_property": ["r²SCAN single point (20 atoms, 32 k-points, spin-polarised): 43 s on 4 vCPUs (Intel Xeon).", "NumPy and SciPy, dipolar sum over the spin density: 30 s on 4 vCPUs (Intel Xeon).", "r²SCAN single point with force-theorem magnetic anisotropy, continued from the converged state, 2 runs (20 atoms, 32 k-points, spin-polarised): 2.4 min and 6.1 min (256-point k-mesh for the non-self-consistent bands) on 4 vCPUs (Intel Xeon).", "Together these used 39 vCPU-minutes."]}}